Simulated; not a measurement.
{"formula": "Ba2Ta2O7", "space_group": "Cmcm", "property": "band gap under pressure", "method": {"name": "r²SCAN, from cells of slightly less and more volume with the shape and atoms relaxed, at 0 K", "program": "our DFT code", "known_error": "In our tests of r²SCAN on nine mostly stiff crystals without moments, the gap's dE/d ln V was on average 1.0 eV from the measured one and its dE/dP 7 meV per GPa, though a soft crystal's error per GPa can be many times that."}, "notes": ["The slopes leave out spin–orbit coupling, which can change them.", "The remaining notes are on the crystal's structure and ground state.", "In a wide-gap oxide of Ti, V, Nb, Ta, Mo or W, the gap in r²SCAN is typically 0 to 15% below the measured edge of absorption, by our tests."], "caution": "Some of these results are doubtful; see the notes after them.", "structure": {"cell": {"a": 4.042, "b": 27.365, "c": 5.882}, "sites": [["Ba", "4c", 0, 0.2962, 0.25], ["Ba", "4c", 0, 0.5528, 0.25], ["Ta", "4c", 0, 0.1614, 0.25], ["Ta", "4c", 0, 0.9436, 0.25], ["O", "4a", 0, 0, 0], ["O", "4c", 0, 0.45, 0.25], ["O", "4c", 0, 0.6518, 0.25], ["O", "8f", 0, 0.1012, 0.5022], ["O", "8f", 0, 0.2071, 0.022]], "relaxed_in": "r²SCAN", "starting_structure": "a calculated one from the Materials Project"}, "values": {"gap_slope_with_pressure_meV_per_GPa": null, "gap_slope_with_log_volume_eV": null, "least_direct_gap_slope_with_log_volume_eV": null, "hydrostatic_bulk_modulus_GPa": 94.4}, "ground_state": {"method": "r²SCAN", "program": "our DFT code", "energy_above_hull_meV_per_atom": 14, "band_gap_eV": 3.46, "band_gap_with_spin_orbit_eV": 3.38, "magnetic_order": "none"}, "notes_on_the_results": {"notes": ["With 2% less and more volume (steps of 0.02 in ln V), and the shape and atoms relaxed, the pressure changes by +1.90 and −1.87 GPa, which is a bulk modulus of 94.4 GPa. Each 1% of volume changes a by 0.12%, b by 0.70% and c by 0.18%.", "The r²SCAN gap changes by −53 meV when squeezed and by +12 meV when stretched. Those make no single slope. The squeezed side alone gives a dE/d ln V of 2.66 eV and the stretched side 0.62, and neither counts as a result.", "The least direct gap changes by −53 meV when squeezed and by +12 meV when stretched. Those make no single slope. The squeezed side alone gives a dE/d ln V of 2.66 eV and the stretched side 0.62, and neither counts as a result.", "The remaining notes are on the crystal's structure and ground state.", "Only estimates put some other structures of this formula higher, so one may still be lower. They rest partly on a stored DFT result in VASP's r²SCAN, shifted by a fit to the scale of our DFT code's r²SCAN, and partly on a structure that a learned potential relaxed, and DFT didn't."]}, "run_times": {"this_property": ["Our DFT code, r²SCAN relaxation in a fixed cell, 6 runs (22 atoms, 189 k-points): from 11 s (1 step) to 40 s (5 steps) on 16 vCPUs, summing to 2.8 min.", "Our DFT code, r²SCAN single point with band energies, 3 runs (22 atoms, 40 k-points, bands at 33 k-points): 7 to 9 s each on 16 vCPUs (AMD EPYC), summing to 24 s.", "Together these used 50 vCPU-minutes."]}}